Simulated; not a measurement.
{"material": "an amorphous solid of 9.2% Na₂O, 10.9% K₂O, 12.3% BaO, 8.1% Al₂O₃, 2.4% SiO₂, 57.2% P₂O₅ by moles", "nominal_atomic_percent": {"Al": 3.03, "Ba": 2.31, "K": 4.09, "Na": 3.45, "O": 65.2, "P": 21.47, "Si": 0.44}, "how_its_cells_were_made": "The learned potential PET-MAD-S 1.6 cooled 6 melts of about 100 atoms (starting temperature 2600 to 3500 K) at 57 to 76 K/ps, with its pressure corrected to DFT's, to 45% of their starting temperature, and then to 300 K in a few ps. VASP, in r²SCAN+rVV10 without spin, then relaxed each glass's atoms and volume at 0 K. Springs kept the hot anions from pairing. So fast a quench leaves more disorder than a real glass has, and the composition may really crystallise or unmix.", "cells": 6, "density": {"method": "The volume that VASP's r²SCAN+rVV10 gave after the learned potential's quench.", "known_error": "It was 4% from the measured density (root mean square) in 45 oxide glasses and dense films.", "g_per_cm3": 2.74}, "thermal_conductivity": {"method": "Calculated by the harmonic theory of Allen and Feldman, in r²SCAN+rVV10 without spin, by our plane-wave PAW DFT code. That relaxed each cell's atoms again at its volume, to 0.003 eV/Å, and found its force constants by perturbation theory, at 500 eV and Γ. They were interpolated to 4×4×4 wavevectors, with the long-ranged forces of the Born charges. A mode's diffusivity sums its couplings to the others by the heat flux, and we gave that sum's delta function a Gaussian's standard deviation of 1.4 meV, which is four spacings of the lower half of the modes. The modes have Bose–Einstein statistics, and the structure is frozen at every temperature. Anharmonicity, the long free paths of sound waves, any electrons' heat and a film's interfaces are left out.", "known_error": "It usually reads low, and it failed its check on films. For about 55 bulk oxide glasses at room temperature, it gave a median 0.8 of the measured value, and 0.65 to 1.1 for eight in ten. About a quarter of those were measured as diffusivities, which we multiplied by our own heat capacities. For 19 oxide and nitride films the median was 0.8 too, but that range was 0.5 to 1.6, and it predicted the changes between one laboratory's films no better than assuming none. In–Zn and In–Ga–Zn oxides read 0.45 to 0.75, and no oxide of Hf or Zr could be checked. Other temperatures are nearly unchecked, and the cold values can be much lower still, as Si₃N₄'s was at 100 K.", "numerical_tests": "In tests on three to fourteen oxide cells each, other k-points, a higher cutoff or HSE06 moved the value at 300 K by under 2%. Twice the atoms moved Al₂O₃'s by 2%, and SiO₂'s by −1 ± 8%. VASP's force constants, with our own sum, agreed within 3% in two cells.", "at_300_k_w_per_m_k": 0.458, "its_standard_error_over_the_cells": 0.01, "by_cell_at_300_k_w_per_m_k": {"1": 0.44, "2": 0.443, "3": 0.456, "4": 0.423, "5": 0.458, "6": 0.525}, "thermal_diffusivity_at_300_k_mm2_per_s": 0.246, "by_temperature_w_per_m_k": {"100 K": 0.28, "150 K": 0.347, "200 K": 0.395, "250 K": 0.43, "300 K": 0.458, "400 K": 0.497, "500 K": 0.524, "600 K": 0.541}}, "minimum_thermal_conductivity": {"method": "Cahill and Pohl's formula, for comparison, with the speeds of sound from Voigt's averages of VASP's r²SCAN+rVV10 elastic constants. For those a learned potential proposed how the ions follow a strain.", "known_error": "For about 75 oxides and nitrides, the value at 300 K was a median 1.0 times the measured one, and 0.7 to 1.6 for eight in ten. Such cells' Young's moduli average about a fifth under the measured ones, so the speeds are probably a tenth low.", "longitudinal_and_transverse_speeds_km_per_s": [4.43, 2.53], "at_300_k_w_per_m_k": 0.82, "at_high_temperature_w_per_m_k": 0.9}, "thermodynamics": {"method": "Our harmonic sums over the same r²SCAN+rVV10 modes of our DFT code, at constant volume.", "known_error": "They weren't checked against measurements. They leave out anharmonicity, expansion, the glass transition and the configurational entropy.", "heat_capacity_j_per_g_k": {"100 K": 0.298, "150 K": 0.425, "200 K": 0.527, "250 K": 0.61, "300 K": 0.677, "400 K": 0.78, "500 K": 0.85, "600 K": 0.899}, "vibrational_entropy_at_300_k_j_per_k_and_mole_of_atoms": 17.9, "zero_point_energy_mev_per_atom": 95.0}, "vibrations": {"method": "Our sums over the same harmonic r²SCAN+rVV10 modes and Allen–Feldman diffusivities of our DFT code, with the cells pooled. A participation ratio is 1 where all atoms share a mode's energy equally.", "known_error": "They weren't checked against measurements. In four cells of various glasses, VASP's wavenumbers agreed within about 5 cm⁻¹ (root mean square). So small a cell describes the lowest band poorly, and overstates a localised mode's participation ratio.", "columns": ["per cent of the modes", "their mean diffusivity in mm²/s", "per cent of the conductivity at 300 K", "their mean participation ratio at Γ", "per cent of the infrared intensity at Γ, by the Born charges of every cell"], "by_wavenumber_per_cm": {"0 to 100": [11.0, 0.503, 34.7, 0.28, 0.7], "100 to 200": [15.8, 0.297, 28.5, 0.33, 2.1], "200 to 300": [11.4, 0.176, 11.4, 0.31, 1.7], "300 to 400": [10.2, 0.143, 7.4, 0.33, 3.1], "400 to 500": [10.3, 0.158, 7.1, 0.38, 10.7], "500 to 600": [8.8, 0.174, 5.7, 0.35, 7.4], "600 to 700": [4.8, 0.084, 1.2, 0.2, 4.2], "700 to 800": [5.5, 0.093, 1.2, 0.18, 5.6], "800 to 900": [1.5, 0.085, 0.2, 0.07, 6.6], "900 to 1000": [3.1, 0.21, 0.9, 0.12, 15.7], "1000 to 1100": [5.4, 0.126, 0.7, 0.13, 14.2], "1100 to 1200": [5.1, 0.127, 0.5, 0.15, 9.5], "1200 to 1300": [3.6, 0.08, 0.2, 0.08, 9.5], "1300 to 1400": [3.5, 0.127, 0.2, 0.09, 9.0]}}, "dielectric_response": {"method": "Perturbation theory in r²SCAN+rVV10 by our DFT code, on a shifted 2×2×2 mesh, with the ions' part from the harmonic modes at Γ. One soft mode can dominate that part in a cell, so these are medians over every cell.", "known_error": "These weren't themselves checked against measurements. In 356 oxide cells both constants were a median 2% above those of a method in VASP, whose static constant erred by about 25% against measured oxides. That one was 1.6 to 1.8 times too high for five of nine films with much La or Zr, and only 0.4 to 0.6 of the four highest measured constants, those of Nb₂O₅, SrTa₂O₆, LaLuO₃ and a bismuth borate.", "electronic_dielectric_constant": 2.31, "static_dielectric_constant": 6.16, "mean_born_charges_e": {"Al": 2.95, "Ba": 2.69, "K": 1.23, "Na": 1.12, "O": -1.5, "P": 3.35, "Si": 3.42}}, "run_times": ["r²SCAN+rVV10 relaxation, perturbation theory with a field and Allen–Feldman sums in our DFT code, 6 runs (99 to 101 atoms): 470 to 580 s each on 16 vCPUs (AMD EPYC)."]}